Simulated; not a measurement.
{"title": "Further dissociation, on bare Si(100), with buckled dimers (p(2×2)): first AlMe₃ monomer dissociates at its bond to Me; and in this step the fragment gives Me to the face", "sort": "further dissociation", "process": "Steps of this sort occur in chemical vapour and atomic layer deposition. These molecules and this surface are one of many combinations that were calculated for comparison, and need not be a working process.", "equation": "AlMe₂* → AlMe* + Me*", "notation": "A star marks what is bound to the surface. Me is methyl.", "surface": "bare Si(100), with buckled dimers (p(2×2)), carrying the product of AlMe₃ → AlMe₂* + Me*. Its Al atom is bonded to two Si of the face's own", "molecules": ["AlMe₃, trimethylaluminium (TMA)"], "series": [{"series": "on several surfaces: first AlMe₃ monomer dissociates at its bond to Me; and in this step the fragment gives Me to the face", "what_changes": "the surface", "here": "bare Si(100), with buckled dimers (p(2×2))"}, {"series": "on bare Si(100), with buckled dimers (p(2×2)): first MMe₃ dissociates at its bond to Me; and in this step the fragment gives Me to the face", "what_changes": "the central atom M", "here": "Al"}, {"series": "on bare Si(100), with buckled dimers (p(2×2)): AlMe₃ monomer loses one Me after another, the first as it arrives from the gas", "what_changes": "the number of ligands already lost", "here": 1}], "method": {"slab": "The slab was cut from the bulk crystal, with 7 atomic layers and an H-capped back. The lowest 2 layers and their H are held. The cell has r²SCAN+rVV10's own lattice constants. The p(2×2) buckling stands in for the real face's closely related c(4×2). For this record DFT relaxed all but the 32 held atoms of the slab's 85 (AlSi₅₆C₃H₂₅), in a periodic cell of 10.87 by 10.87 Å at 90° (1.18 nm²) that is 27.5 Å high. Any DFT that went into making the slab beforehand, as for its lattice constants, was done in our DFT code, another plane-wave PAW code.", "dft": "Plane-wave PAW DFT in VASP 6.6.1, with a cutoff of 500 eV, a 2×2 mesh of k-points shifted from Γ by 0.5 and 0.5 of a step, Gaussian smearing of 0.01 eV and a dipole correction. The PAW datasets are VASP's Al, C_GW_new, H_GW and Si, whose projectors are applied in real space on slabs. Structures were converged on r²SCAN+rVV10's own forces, to 0.03 eV/Å unless a doubt says otherwise, by our optimiser, in which a learned potential only chooses the next point. Each energy is then a single point from a fresh start, with its total moment held at a whole number. Where a closed shell on a slab had orbitals that polarise easily, or a narrow gap, a start with opposed moments was tried too, and a triplet if that won, if the gap was narrow or, in r²SCAN+rVV10, if one atom had filled and empty levels close together. A molecule with a small gap was tried at other total moments. Other methods began from r²SCAN+rVV10's moments, and on a slab kept an open shell's total. The lowest state is given, and that search can miss a lower one. The values in HSE06-D3(BJ), rev-vdW-DF2 and RPBE are such single points on r²SCAN+rVV10's structures, and not those methods' own minima or saddles. RPBE has no dispersion term, so can put a state that dispersion binds, as it does a large adsorbed molecule, far too high. Short launches in RPBE start each run, seed its spins, and print the charges of r²SCAN+rVV10's orbitals, which they then hold still. Their energies and forces, of which VASP can warn, aren't used.", "search": "Paths were searched with the potential PET-MAD (PET-MAD-S 1.6, learned from r²SCAN without spin), with D3(BJ) added. From 3 choices of reacting atoms it relaxed 196 poses with the bonds half made, tried to climb from 12 of them to saddles, and drove the bonds from 20 other starts, and found 14 paths, repeats included. The choices were of these sorts: towards a Si atom bonded to three Si; towards a Si atom bonded to three Si, with the Al brought to a Si atom bonded to three Si. A second learned potential made 133 further searches for saddles. 6 of the lowest paths were then tried in DFT. The record gives one that runs downhill from the gas if there is one, and otherwise the lowest, preferring those without side reactions. Each saddle has a negative curvature in DFT, and was followed down on both sides. A lower path, or another reaction altogether, may exist.", "zero_point_terms": "They are harmonic, from the vibrations of 19 atoms at and around the reacting bonds, with all the others held. Each is for r²SCAN+rVV10's own states, and needn't suit a method whose value is between others. DFT's are from central differences of 0.03 Å, which soften the turning of an X–H, so that a free H₂'s or HF's reads up to about 200i cm⁻¹. "}, "known_errors": ["This sort of step hasn't been checked against measurements. Where 17 of our saddles' energies from the gas were set against experiments, mostly for small molecules on silicon and metals, r²SCAN+rVV10 was off by 0.38 eV on average (70% of their mean size), and too low in 16. On the same structures the error was 0.30 eV (55%) in rev-vdW-DF2, 0.28 eV (51%) in RPBE. These checks, and any counts of repeated searches, are from calculations in our DFT code, another code. On our DFT code's structures for 81 cases, VASP's barriers and energies differed from that code's by a mean 0.016 eV in r²SCAN+rVV10 (1.4% of their mean size), by 0.009 eV or less in HSE06-D3(BJ) and RPBE (under 1%), and by 0.031 eV in rev-vdW-DF2 (3%). In the 38 quickest of 64 cases that were repeated whole, r²SCAN+rVV10's values differed by a median 0.013 eV (1%). But three of those searches ended with another path or site, and had values up to fourfold, or 1.5 eV, apart.", "In 97 random steps of this kind, searched with one potential, a second search with twice the tries found a path more than 0.1 eV lower, or one with no barrier, in 16, where barriers averaged 0.9 eV. Three slower ones hadn't ended, and neither search can find a mechanism that wasn't among its routes.", "In our DFT code, a finer k-mesh moved barriers and reaction energies by under 0.01 eV on average (under 1%), and by 0.17 eV at most.", "Energies are electronic ones, extrapolated to no smearing, with no zero-point, thermal or entropy terms and no spin–orbit coupling. They hold for this slab and coverage, and the slab's size wasn't varied for this case."], "reacting_bonds": {"site_and_mechanism": "towards a Si atom bonded to three Si, with the Al brought to a Si atom bonded to three Si (as the search began, since a pair that it drew together doesn't meet on the path)", "bonds_to_form": ["C82–Si54"], "bonds_to_break": ["Al73–C82"], "pairs_that_the_search_drew_together": ["Al73–Si53"], "bonds_free_to_break_or_stay": ["Si53–Si50"]}, "outcome": "One saddle was found on the path.", "values": [{"quantity": "barrier", "definition": "The energy of the saddle less that of the surface before the step. The path itself starts 0.06 eV above the latter, and no barrier between those two was calculated.", "eV": {"r²SCAN+rVV10": 0.55, "HSE06-D3(BJ)": 0.51, "rev-vdW-DF2": 0.52, "RPBE": 0.64}, "agreement": "The slab's 3 methods with dispersion span 0.04 eV, or 7% of r²SCAN+rVV10's value.", "zero_point_term_to_add_eV": {"r²SCAN+rVV10": -0.02}}, {"quantity": "reverse barrier", "definition": "The energy of the saddle less that of the path's end.", "eV": {"r²SCAN+rVV10": 1.36, "HSE06-D3(BJ)": 1.31, "rev-vdW-DF2": 1.25, "RPBE": 1.29}, "agreement": "The slab's 3 methods with dispersion span 0.11 eV, or 8% of r²SCAN+rVV10's value.", "zero_point_term_to_add_eV": {"r²SCAN+rVV10": -0.07}}, {"quantity": "reaction energy", "definition": "The energy of the path's end less that of the surface before the step. It's negative where the step releases energy. The product is the minimum in which this path ends, and may not be the lowest.", "eV": {"r²SCAN+rVV10": -0.82, "HSE06-D3(BJ)": -0.8, "rev-vdW-DF2": -0.72, "RPBE": -0.66}, "agreement": "The slab's 3 methods with dispersion agree on the sign, and span 0.10 eV, or 12% of r²SCAN+rVV10's value. RPBE, without dispersion, has the same sign as r²SCAN+rVV10.", "zero_point_term_to_add_eV": {"r²SCAN+rVV10": 0.05}}, {"quantity": "reaction energy to the lowest product found", "definition": "The same equation's energy, to the lowest product of a separate search over sites and conformers, which a learned potential proposed and DFT relaxed. No path to that product was calculated. This case's series take this value. Its route or site, before it relaxed: towards a Si atom bonded to three Si. In it Si53 is bonded to C74, Si44, Si45 and Si50; Al73 is bonded to C82, Si50, Si49 and Si41; C74 is bonded to H75, H76, H77 and Si53.", "eV": {"r²SCAN+rVV10": -1.24, "HSE06-D3(BJ)": -1.26, "rev-vdW-DF2": -1.12, "RPBE": -1.03}, "agreement": "The slab's 3 methods with dispersion agree on the sign, and span 0.14 eV, or 11% of r²SCAN+rVV10's value. RPBE, without dispersion, has the same sign as r²SCAN+rVV10."}], "rate_constants": {"about": "log₁₀ of rates in s⁻¹ over one saddle at one site, by harmonic transition-state theory. Each takes its method's energies, and r²SCAN+rVV10's quantum vibrations of the atoms that the zero-point terms cover, with those under 50 cm⁻¹ raised to that. The spread is that of the methods with dispersion. It isn't the whole error, since tunnelling, other paths, anharmonic motion and the other atoms' entropy are left out. None is given where a barrier is too low for the theory, or from a molecule that the method binds by under 3kT. They haven't been checked against measurements, and aren't rates of growth or etching.", "tables": [{"of": "From the surface before the step over the saddle.", "rates": [{"celsius": 100, "log10_per_second": {"r²SCAN+rVV10": 5.6, "HSE06-D3(BJ)": 6.1, "rev-vdW-DF2": 5.9, "RPBE": 4.4}, "spread_in_decades": 0.5}, {"celsius": 200, "log10_per_second": {"r²SCAN+rVV10": 7.2, "HSE06-D3(BJ)": 7.6, "rev-vdW-DF2": 7.4, "RPBE": 6.2}, "spread_in_decades": 0.4}, {"celsius": 300, "log10_per_second": {"r²SCAN+rVV10": 8.2, "HSE06-D3(BJ)": 8.5, "rev-vdW-DF2": 8.4, "RPBE": 7.4}, "spread_in_decades": 0.3}, {"celsius": 400, "log10_per_second": {"r²SCAN+rVV10": 8.9, "HSE06-D3(BJ)": 9.1, "rev-vdW-DF2": 9.0, "RPBE": 8.2}, "spread_in_decades": 0.2}]}, {"of": "Backwards from the path's end over the saddle.", "rates": [{"celsius": 100, "log10_per_second": {"r²SCAN+rVV10": -4.3, "HSE06-D3(BJ)": -3.6, "rev-vdW-DF2": -2.7, "RPBE": -3.3}, "spread_in_decades": 1.6}, {"celsius": 200, "log10_per_second": {"r²SCAN+rVV10": -0.5, "HSE06-D3(BJ)": 0.1, "rev-vdW-DF2": 0.8, "RPBE": 0.3}, "spread_in_decades": 1.3}, {"celsius": 300, "log10_per_second": {"r²SCAN+rVV10": 2.0, "HSE06-D3(BJ)": 2.5, "rev-vdW-DF2": 3.0, "RPBE": 2.6}, "spread_in_decades": 1.0}, {"celsius": 400, "log10_per_second": {"r²SCAN+rVV10": 3.7, "HSE06-D3(BJ)": 4.1, "rev-vdW-DF2": 4.6, "RPBE": 4.3}, "spread_in_decades": 0.9}]}]}, "notes": ["HSE06-D3(BJ)'s exact exchange is on VASP's coarser grid (PRECFOCK = Fast). "], "states": {"about": "All of these are r²SCAN+rVV10's, unless a key names another method. An atom's number is its place in the cell, and a bonded neighbour is any atom within about 1.3 times the sum of the covalent radii, which at a saddle can be a mere contact. Energies count from the surface before the step, with any arriving gas far away. An imaginary wavenumber is from DFT's curvature along a direction that the optimiser's model gave, so its size is roughly a lower limit. A slab's gap and edges are those of the whole thin slab at its k-points, surface states and underside included, so they aren't the material's own. Those points omit Γ, so they can overstate even the slab's gap, and serve only to compare states. The dipole is the whole cell's, and is positive where its positive end is on top. Bader's charges are left out where their basins were doubtful, and on a slab with covalent bonds between like atoms, where their signs can mislead. Hirshfeld's are on another scale, and are usually several times smaller. ", "in_order": [{"state": "the surface before the step", "is": "a minimum", "energy_eV": 0.0, "lengths_Å": {"C82–Si54": 3.83, "Al73–C82": 1.96, "Al73–Si53": 4.27, "Si53–Si50": 2.34}, "bonded_neighbours_Å": {"Si50": "Si53 2.34, Si42 2.38, Si41 2.39, Al73 2.68", "Si53": "Si45 2.31, Si44 2.32, Si50 2.34", "Si54": "Si55 2.33, Si45 2.37, Si46 2.38", "Al73": "C74 1.96, C82 1.96, Si49 2.58, Si50 2.68", "C82": "H85 1.09, H83 1.10, H84 1.10, Al73 1.96"}, "hirshfeld_charges_e": {"Si50": -0.05, "Si53": 0.11, "Si54": -0.05, "Al73": 0.33, "C82": -0.27}, "gap_eV": {"r²SCAN+rVV10": 0.54, "HSE06-D3(BJ)": 0.89}, "band_edges_from_the_vacuum_eV": {"r²SCAN+rVV10": {"highest_filled": -5.13, "lowest_empty": -4.59}, "HSE06-D3(BJ)": {"highest_filled": -5.33, "lowest_empty": -4.43}}, "dipole_e_Å": -0.1}, {"state": "the path's start", "is": "a minimum", "energy_eV": 0.06, "lengths_Å": {"C82–Si54": 4.23, "Al73–C82": 1.96, "Al73–Si53": 4.22, "Si53–Si50": 2.33}}, {"state": "the saddle", "is": "a saddle", "energy_eV": 0.55, "lengths_Å": {"C82–Si54": 2.32, "Al73–C82": 2.11, "Al73–Si53": 5.36, "Si53–Si50": 2.3}, "angles_deg": {"Al73–C82–Si54": 153}, "imaginary_wavenumber_per_cm": 286, "bonded_neighbours_Å": {"Si50": "Si53 2.30, Si41 2.38, Si42 2.40", "Si53": "Si50 2.30, Si44 2.33, Si45 2.34", "Si54": "C82 2.32, Si45 2.35, Si46 2.35, Si55 2.46", "Al73": "C74 1.94, C82 2.11, Si49 2.43", "C82": "H84 1.09, H83 1.09, H85 1.09, Al73 2.11, Si54 2.32"}, "hirshfeld_charges_e": {"Si50": -0.11, "Si53": 0.07, "Si54": 0.12, "Al73": 0.46, "C82": -0.21}, "gap_eV": {"r²SCAN+rVV10": 0.83, "HSE06-D3(BJ)": 1.19}, "dipole_e_Å": 0.36, "other_bonds_since_the_reactants": "Si50–Al73 parted"}, {"state": "the path's end", "is": "a minimum", "energy_eV": -0.82, "lengths_Å": {"C82–Si54": 1.89, "Al73–C82": 4.32, "Al73–Si53": 4.09, "Si53–Si50": 2.34}, "bonded_neighbours_Å": {"Si50": "Si53 2.34, Si42 2.40, Si41 2.40, Al73 2.48", "Si53": "Si45 2.30, Si44 2.30, Si50 2.34", "Si54": "C82 1.89, Si45 2.37, Si46 2.38, Si55 2.43", "Al73": "C74 1.95, Si49 2.46, Si50 2.48, Si41 2.88", "C82": "H85 1.09, H84 1.09, H83 1.09, Si54 1.89"}, "hirshfeld_charges_e": {"Si50": -0.06, "Si53": 0.12, "Si54": 0.11, "Al73": 0.34, "C82": -0.21}, "gap_eV": {"r²SCAN+rVV10": 0.5, "HSE06-D3(BJ)": 0.85}, "dipole_e_Å": 0.22}]}, "structures": {"about": "Positions in Å of the reacting groups and the atoms that hold them, with the vacuum along +z. The slab is periodic in its plane, so two bonded atoms may be printed a cell apart. The minima and saddles are r²SCAN+rVV10's.", "the path's start": "Si41 4.17 6.67 13.62; Si42 6.84 9.45 13.84; Si44 6.68 4.08 13.67; Si45 9.45 6.86 13.73; Si46 1.36 9.66 13.76; Si49 3.32 5.02 15.08; Si50 5.75 7.71 15.08; Si53 7.37 6.15 14.47; Si54 -0.73 8.95 14.50; Si55 8.53 10.46 15.20; Al73 3.96 6.73 16.87; C74 4.95 6.06 18.42; C82 2.49 8.02 17.08; H83 1.91 8.16 16.16; H84 1.81 7.62 17.84; H85 2.82 9.01 17.41", "the saddle": "Si41 4.18 6.72 13.70; Si42 6.94 9.45 13.85; Si44 6.66 4.10 13.73; Si45 9.44 6.89 13.66; Si46 1.32 9.68 13.65; Si49 3.19 4.96 14.97; Si50 5.81 7.75 15.10; Si53 7.37 6.18 14.49; Si54 -0.52 8.75 14.76; Si55 8.60 10.38 15.34; Al73 2.53 6.46 16.78; C74 3.14 6.83 18.58; C82 0.83 7.61 16.27; H83 0.88 7.14 15.28; H84 0.08 7.26 16.97; H85 1.31 8.58 16.45", "the path's end": "Si41 4.17 6.70 13.54; Si42 6.92 9.53 13.83; Si44 6.70 4.06 13.63; Si45 9.51 6.95 13.71; Si46 1.26 9.61 13.79; Si49 3.34 5.01 15.00; Si50 5.86 7.67 14.93; Si53 7.50 6.08 14.40; Si54 -0.60 8.77 15.02; Si55 8.55 10.46 15.28; Al73 4.03 6.90 16.41; C74 3.24 8.06 17.76; C82 -0.12 8.08 16.71; H83 0.59 7.25 16.62; H84 -1.00 7.73 17.24; H85 0.35 8.86 17.32"}, "run_times": ["search for the lowest product with the learned potential PET-MAD and D3(BJ), 2 runs (85 atoms): 334 to 339 s each on 16 vCPUs (AMD EPYC).", "first guesses at the step's saddles with the learned potential PET-MAD and D3(BJ), 2 runs (85 atoms): 210 to 265 s each on 16 vCPUs (AMD EPYC, Intel Xeon).", "relaxations with a learned potential, and not DFT, 2 runs (85 atoms): 25 to 52 s each on one shared H100.", "checks of the proposed structures with the learned potential PET-MAD and D3(BJ), 3 runs (85 atoms): 23 to 106 s each on 8 vCPUs (AMD EPYC).", "r²SCAN+rVV10 relaxation in VASP, with the learned potential PET-MAD choosing the steps, 11 runs (72 to 85 atoms): 315 to 813 s each on 32 vCPUs (AMD EPYC, Intel Xeon).", "r²SCAN+rVV10 single point in VASP, after a rough start in RPBE, 14 runs (72 to 85 atoms): 618 to 1,598 s each on 32 vCPUs (AMD EPYC, Intel Xeon).", "r²SCAN+rVV10 relaxation of a molecule in VASP, with the learned potential PET-MAD choosing the steps (13 atoms): 1,055 s on 8 vCPUs (AMD EPYC).", "r²SCAN+rVV10 single point of a molecule in VASP, after a rough start in RPBE (13 atoms): 161 s on 8 vCPUs (AMD EPYC).", "search for the step's paths with the learned potential PET-MAD and D3(BJ) (85 atoms): 1,355 s on 16 vCPUs (Intel Xeon).", "searches for saddles and their ends with a learned potential, and not DFT, 3 runs (85 atoms): 13 to 61 s each on one shared H100.", "turning groups about their bonds, with no energies: 2 s on 4 vCPUs (AMD EPYC).", "r²SCAN+rVV10 search for saddles and their ends in VASP, with the learned potential PET-MAD choosing the steps (85 atoms): 9,001 s on 32 vCPUs (Intel Xeon).", "rev-vdW-DF2 single point in VASP, after a rough start in RPBE, 4 runs (85 atoms): 506 to 744 s each on 16 vCPUs (AMD EPYC, Intel Xeon).", "RPBE single point in VASP, after a rough start in RPBE, 4 runs (85 atoms): 403 to 475 s each on 16 vCPUs (AMD EPYC, Intel Xeon).", "HSE06-D3(BJ) single point in VASP, after a rough start in RPBE, 4 runs (85 atoms): 724 to 890 s each on 32 vCPUs (AMD EPYC, Intel Xeon).", "r²SCAN+rVV10 force constants by finite differences in VASP, 3 runs (85 atoms): 8,884 to 9,307 s each on 32 vCPUs (AMD EPYC, Intel Xeon)."]}